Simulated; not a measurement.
{"formula": "Rb2In4O7", "space_group": "P-31m", "property": "refractive index and optical absorption", "method": {"name": "r²SCAN by independent particles, moved to HSE06's gap, without excitons, local fields, phonons or spin–orbit coupling", "program": "dft", "known_error": "In our tests on 54 crystals with direct gaps over 1.2 eV, it missed the refractive index measured below the gap by 3% on average, while Abbe numbers were about a quarter too high, and absorption near the edge was often only half the measured."}, "notes": ["The onsets share the error of HSE06's gap. In our tests on 31 oxides and halides of Zn, Cd, Ga, In, Ge, Sn or Sb, HSE06's gap was nearly always narrower than the measured one, by 0.55 eV on average.", "The remaining notes are on the crystal's structure and ground state.", "The gap of an oxide of Zn, Cd, In or tetravalent Sn in r²SCAN is often half the real one."], "structure": {"cell": {"a": 5.65, "c": 7.364}, "sites": [["Rb", "2c", "1/3", "2/3", 0], ["In", "2d", "1/3", "2/3", 0.5], ["In", "2e", 0, 0, 0.2758], ["O", "1a", 0, 0, 0], ["O", "6k", 0.358, 0, 0.3348]], "relaxed_in": "r²SCAN", "starting_structure": "a calculated one from the Materials Project"}, "values": {"refractive_index_at_long_wavelengths": 1.9, "electronic_permittivity": 3.63, "refractive_index_at_589_nm": 1.96, "refractive_index_at_589_nm_by_polarisation": {"across c": 1.98, "along c": 1.92}, "birefringence_at_long_wavelengths": 0.05, "birefringence_at_589_nm": 0.059, "abbe_number": 19, "onset_of_direct_absorption_at_1_per_μm_eV": 3.33, "onset_above_band_gap_eV": 0.31, "onset_of_direct_absorption_at_10_per_μm_eV": 3.84, "direct_absorption_at_589_nm_per_μm": 0, "efficiency_of_an_ideal_solar_cell_0.5_μm_thick_by_direct_absorption_percent": 2.1}, "ground_state": {"method": "r²SCAN", "program": "dft", "energy_above_hull_meV_per_atom": 13, "magnetic_order": "none"}, "notes_on_the_results": {"notes": ["Every transition is moved up by 0.91 eV, which makes the least direct gap 3.06 eV, as in HSE06. The band gap in HSE06 is 3.03 eV, and without phonons nothing is absorbed between the two.", "The transition across r²SCAN's least direct gap, at Γ, is forbidden or nearly so: its Kane energy 2|p|²/m is under 0.01 eV. The first transition at that point whose mean Kane energy is 1 eV or more lies 0.25 eV higher.", "The polarisations' onsets lie close together: their spread, from where one reaches 1 per μm to where all do, is 0.05 eV.", "Up to 10 eV, the mean ε₂, smoothed by 0.1 eV, has peaks of 2.0 at 5.4 eV, 2.3 at 6.3 eV, 2.5 at 7.4 eV and 3.5 at 9.1 eV.", "Sunlight (AM1.5G) offers 1.7 mA/cm² above the band gap of 3.03 eV, of which a film 500 nm thick on a mirror, with no reflection at its front, absorbs 0.9. With only the radiative loss of a perfect absorber with that gap, a film's efficiency would be 2.1%."]}, "run_times": {"this_property": ["HSE06 single point with band energies (13 atoms, 48 k-points, bands at 4 k-points): 33 s on 16 vCPUs (AMD EPYC).", "r²SCAN single point with independent-particle optics (13 atoms, 81 k-points, 99 bands, k·p interpolation between the k-points): 75 s on 4 vCPUs (Intel Xeon).", "r²SCAN single point with independent-particle optics (13 atoms, 81 k-points, 1 k-point for the optics, 20 empty bands): 12 s on 4 vCPUs (Intel Xeon).", "Together these used 15 vCPU-minutes."]}}